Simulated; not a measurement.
{"formula": "Tl3Re2OBr10", "space_group": "I4/mmm", "property": "band gap", "method": {"name": "HSE06, without phonons or spin–orbit coupling", "program": "dft", "known_error": "In our one test on a magnet of a 4d or 5d metal HSE06's gap was about 2 eV wider than the measured one, and in 44 magnetic insulators of 3d metals it missed by 0.7 eV on average."}, "notes": ["Whether the gap is direct is judged in the zone of the magnetic cell, which is twice as large as the crystal's primitive cell and folds its bands.", "Spin–orbit coupling, which is left out, may change this gap.", "The remaining notes are on the crystal's structure and ground state.", "The magnetic orders were compared without spin–orbit coupling, which is strong on Re, and can change which is lowest.", "r²SCAN+rVV10 can choose the wrong magnetic order, or give one to a crystal that really has none."], "caution": "The crystal's structure or ground state is in some doubt; see the notes after the results.", "values": {"band_gap_eV": 1.0, "gap_type": "indirect", "least_direct_gap_eV": 1.12, "band_gap_with_spin_orbit_eV": null}, "structure": {"cell": {"a": 7.331, "c": 17.737}, "sites": [["Tl", "2a", 0, 0, 0], ["Tl", "4d", 0, 0.5, 0.25], ["Re", "4e", 0, 0, 0.3963], ["O", "2b", 0, 0, 0.5], ["Br", "4e", 0, 0, 0.253], ["Br", "16m", 0.2412, 0.2412, 0.3886]], "relaxed_in": "r²SCAN+rVV10", "starting_structure": "a calculated one, made by putting other elements into a structure from the Materials Project or the Crystallography Open Database and relaxing it with the learned potential PET-OMat"}, "ground_state": {"method": "r²SCAN+rVV10", "program": "dft", "energy_above_hull_meV_per_atom": 49, "band_gap_eV": 0.14, "band_gap_with_spin_orbit_eV": 0.12, "magnetic_order": "antiferromagnetic"}, "notes_on_the_results": {"notes": ["HSE06 with spin–orbit coupling isn't set up here for magnets. The change that the coupling makes in r²SCAN+rVV10 would leave a gap of 0.98 eV, but what it does to this partly filled shell there needn't hold in HSE06.", "The remaining notes are on the crystal's structure and ground state.", "A distortion to a lower symmetry shifts atoms by up to 0.05 Å, which is averaged out in the structure that is given.", "The ground state's band edges weren't searched for again with spin–orbit coupling, so its gap with that may be too wide."]}, "run_times": {"this_property": ["HSE06 single point with band energies (32 atoms, 8 k-points, bands at 3 k-points, spin-polarised): 48 s on 32 vCPUs (AMD EPYC)."]}}